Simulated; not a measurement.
{"formula": "V2WBr12", "space_group": "C2/m", "property": "orbital make-up of the electronic states", "method": {"name": "r²SCAN+U+rVV10 (U = 1 eV on V and 3 eV on W), with Löwdin's projections of the states", "program": "our DFT code", "known_error": "In our tests on eleven compounds of Cr to Ni, VASP's U, which acts on other orbitals than our DFT code's, gave the d states 1 to 9 points more of the valence edge, in one made the lowest empty state another band's, and moved the d states' centre up by up to 0.4 eV and the anion's p down by up to 0.6 in the five where those were compared, while another choice of orbitals often changes a share by 10 to 60% of itself."}, "notes": ["Our DFT code projects the states on free atoms' orbitals, made orthogonal by Löwdin's method, and our own script averages over energy, so counts and shares are approximate.", "A shell's centre is the mean energy of the middle 80% of its filled states, over all its element's atoms, and its marks are the means around their 10% and 90% points. Its count includes its share of the bonds, so a formally empty shell has one too.", "Energies are from the valence-band top, and states are counted down to −17 eV. A shell may have gaps between its marks, so its centre is a mean and needn't be a level. Weight in a distant band can pull a mark far out, and the centre too.", "The U lowers the filled states of the shell that it acts on and raises the empty ones, so these figures depend on its size.", "The shares of the highest filled and the lowest empty state are means over any states that are degenerate with them. Those within 0.3 eV can differ, since a flatter band nearby can outweigh that state.", "The rest of the states lies in shells that aren't named, such as most elements' outer s, or in no orbital, as between the atoms. Most metals' empty p shells aren't projected on, so their neighbours' counts and shares take in part of that weight.", "These states are calculated without spin–orbit coupling, which would split Br 4p and W 5d.", "The remaining notes are on the crystal's structure and ground state.", "In our tests on five chlorides and bromides, the gap in r²SCAN with a U was up to 1.5 eV too narrow.", "r²SCAN+U+rVV10 can choose the wrong magnetic order, or give one to a crystal that really has none.", "With a U, an order of the d orbitals can distort a crystal far more than it really does."], "caution": "The crystal's structure or ground state is in some doubt; see the notes after the results.", "values": {"filled_shells": {"V 3d": {"electrons_per_atom": 3.5, "centre_eV": -1.89, "lower_mark_eV": -4.2, "upper_mark_eV": -0.3}, "W 5d": {"electrons_per_atom": 4.3, "centre_eV": null, "lower_mark_eV": null, "upper_mark_eV": -2.5}, "Br 4p": {"electrons_per_atom": 5.3, "centre_eV": -2.28, "lower_mark_eV": -4.2, "upper_mark_eV": -0.7}}, "shares_within_0.3_eV_of_the_valence_band_top_percent": {"Br 4p": 51, "V 3d": 48, "W 5d": 1, "the rest": 1}, "shares_within_0.3_eV_of_the_conduction_band_bottom_percent": {"W 5d": 37, "V 3d": 35, "Br 4p": 26, "the rest": 2}, "shares_of_the_highest_filled_state_percent": {"Br 4p": 55, "V 3d": 44, "the rest": 1}, "shares_of_the_lowest_empty_state_percent": {"W 5d": 67, "Br 4p": 29, "V 3d": 2, "the rest": 2}, "other_spins_edge_below_the_valence_band_top_eV": 0.35, "other_spins_edge_above_the_conduction_band_bottom_eV": 0.05, "top_and_bottom_have_opposite_spins": false}, "structure": {"cell": {"a": 6.467, "b": 11.039, "c": 11.973, "beta": 90.52}, "sites": [["V", "4g", 0, 0.3295, 0], ["W", "2c", 0, 0, 0.5], ["Br", "4i", 0.3099, 0, 0.3822], ["Br", "4i", 0.354, 0, 0.878], ["Br", "8j", 0.1567, 0.1575, 0.6188], ["Br", "8j", 0.1736, 0.1774, 0.1225]], "relaxed_in": "r²SCAN+U+rVV10 (U = 1 eV on V and 3 eV on W)", "starting_structure": "a calculated one, made by putting other elements into a structure from the Materials Project or the Crystallography Open Database and relaxing it with the learned potential PET-OMat"}, "ground_state": {"method": "r²SCAN+U+rVV10", "program": "our DFT code", "energy_above_hull_meV_per_atom": 1, "magnetic_order": "ferromagnetic", "kind_of_order_is_decided_in_this_method": false}, "notes_on_the_results": {"notes": ["Part of W 5d lies far down, among the s bands, which pull its lower mark down to −9.1 eV, and can pull its centre too, which comes out at −3.87 eV, so neither is given as a value.", "The remaining notes are on the crystal's structure and ground state.", "The crystal's relaxation began in space group P-31m with 15 atoms in the primitive cell, and didn't keep that symmetry.", "The magnetic order is undecided, since the lowest states are too close to rank with confidence.", "The gap depends on the order: in r²SCAN+U+rVV10 and on the same k-points, another state, with opposed spins and no net moment, has a gap that is 0.23 eV wider.", "The electrons with a U may settle in several states, and this is the lowest that a search found in this cell."]}, "run_times": {"this_property": ["Our DFT code, r²SCAN+U+rVV10 single point with density of states (15 atoms, 108 k-points, 500-point k-mesh for the density of states, spin-polarised): 3.2 min on 16 vCPUs (Intel Xeon)."]}}